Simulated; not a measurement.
{"formula": "YZrCu4Si4", "space_group": "P4/mmm", "property": "optical response and colour of a metal", "method": {"name": "r²SCAN", "program": "dft", "known_error": "In our tests on 21 metals, its reflectance near 633 nm missed the measured one by 4 percentage points in the median, but by 19 to 28 in copper, TiN and AuAl₂, and in an earlier test by 38 in VN."}, "notes": ["The spectrum is that of independent particles, without local fields or spin–orbit coupling. The free electrons' damping isn't calculated, but taken as 0.1 eV. The transitions between bands are smeared by 0.1 eV, and their lifetimes, which would smooth peaks and dips, are left out.", "A reflectance is a flat surface's at normal incidence, and the colour is that of its mirror reflection in daylight. They and ε are means over polarisations. The film is free-standing and has that mean ε, and the sunlight is AM1.5G. The sphere is far smaller than the wavelength, and a value for a range is a mean over photon energy.", "r²SCAN puts the filled d bands of Cu too high, so any transitions from them begin too low, in a true metal by some tenths of an eV.", "The lowest plasmon is taken as the first energy at which ε₁ rises through zero with an ε₂ under 2, or under 5 if that zero is sharp. The strongest peak of energy loss can lie far higher. Over 8 eV ε₁ often grazes zero, so the plasmon can be many eV wide, and another zero could have counted. Its energy hasn't been tested against measurement."], "structure": {"cell": {"a": 3.866, "c": 9.962}, "sites": [["Y", "1a", 0, 0, 0], ["Zr", "1d", 0.5, 0.5, 0.5], ["Cu", "4i", 0, 0.5, 0.2536], ["Si", "2g", 0, 0, 0.3851], ["Si", "2h", 0.5, 0.5, 0.1179]], "relaxed_in": "r²SCAN", "starting_structure": "a calculated one, made by putting other elements into a structure from the Materials Project or the Crystallography Open Database and relaxing it with the learned potential PET-OMat"}, "values": {"unscreened_plasma_energy_of_free_electrons_eV": 4.13, "polarisation_of_plasmon_and_onset": "none, as they are those of the mean ε", "lowest_plasmon_eV": 17.11, "interband_onset_eV": null, "reflectance_percent": {"450 nm": 50, "550 nm": 54, "633 nm": 55, "650 nm": 55}, "permittivity_at_633_nm": {"ε1": -0.1, "ε2": 21}, "interband_ε2": {"0.5 eV": 32, "0.75 eV": 27, "1 eV": 30, "1.25 eV": 33, "1.5 eV": 29, "2 eV": 21, "3 eV": 13, "5 eV": 10}, "plasmonic_quality_−ε1/ε2_at_633_nm": 0.0, "colour_CIELAB": {"L*": 78, "a*": -1, "b*": 4, "C*": 4}, "sunlight_absorbed_by_an_opaque_piece_percent": 43, "daylight_through_a_10_nm_film_percent": 22, "width_of_hyperbolic_range_eV": 0.0, "absorption_of_a_small_sphere_in_water_um2_per_um3": {"400 to 700 nm": 15, "700 to 1350 nm": 4.6}, "mean_interband_ε2_from_800_to_2500_nm": 30}, "ground_state": {"method": "r²SCAN", "program": "dft", "energy_above_hull_meV_per_atom": 12, "magnetic_order": "none"}, "notes_on_the_results": {"notes": ["The free electrons' plasma energy is 4.13 eV (4.1 across c and 4.2 along c). The mean ε₁ first rises through zero at 0.76 eV, but with an ε₂ of 31 that is too damped to count as a plasmon. The lowest zero that is sharp, or has little loss, is the plasmon at 17.11 eV.", "Up to 8 eV, the mean ε₂ of the transitions between bands has a local peak of 33 at 1.2 eV. It is already over 1 at 0.3 eV, the lowest energy that is looked at, so no onset is given. A clear window, in which it stays under 1 just above the plasmon, is looked for only where the plasmon lies under 5 eV.", "At 633 nm, by axis, ε is −1.5 + 22i across c and 2.7 + 20i along c. Depending on the polarisation, it reflects 56% across c and 52% along c, a contrast of 5 points by the unrounded values.", "The absorption of a small sphere of it in water has no strong, clear peak between 0.5 and 5 eV, but rises to 47 μm² per μm³ by 5 eV. The sphere's plasmon needs ε₁ near −3.5 and a small ε₂.", "From 1.58 eV to 2.47 eV, ε₁ is negative for one polarisation and positive for another, and that is the widest of several such stretches. But to count as hyperbolic it has to be larger in size than ε₂ in both, and no such range is 0.05 eV wide. Within that stretch it comes nearest at 1.69 eV, where ε is −2.6 + 28i across c and 2.3 + 24i along c."]}, "run_times": {"this_property": ["r²SCAN single point with independent-particle optics (10 atoms, 384 k-points, 192-point k-mesh for the optics, 114 bands, k·p interpolation between the k-points): 65 s on 4 vCPUs (AMD EPYC)."]}}